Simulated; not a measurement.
{"material": "amorphous SiO₂/largely crystalline HfO₂ with an oxide layer of 50% Lu and 50% Mo", "family": "dipole layers between amorphous silica and largely crystalline hafnia", "design": {"dopant": "Lu", "codopant": "Mo", "share": 50}, "added_cations_1e14_per_cm2": {"Lu": 3.63, "Mo": 3.63}, "method": "Learned potentials made this structure. NEP89 quenched the two films, and PET-MAD relaxed them, and then, with every mass set to 25 u, melted the middle of the stack at 5000 K, held it at 3200 K for 4.5 ps, cooled it to 1400 K in 9 ps and then to 100 K, and relaxed it. r²SCAN at 500 eV (PAW, Γ point, dipole correction) then relaxed it for up to 12 steps, towards 0.12 eV/Å. Atoms tagged 0 stayed where the potentials put them, and those tagged 2 moved as one body. The undoped stacks' and crystalline oxides' values were calculated beforehand in the DFT code, with the same PAW files. A threshold shift is the vacuum step of a blank, which is the same stack with a layer of HfO₂, less this stack's.", "check_against_measurements": "This method missed its check: for six elements, differences between mean shifts were 0.32 V off, where 0.25 was allowed and predicting no change gives 0.44. That supports a large change's direction, and not its size. The other quantities are unchecked. No measured shift was compared for Lu. No measured shift was compared for Mo.", "limits": "There is no silicon channel, gate metal or fixed charge, and the layer was put at the interface by hand. The potentials have no explicit long-range electrostatics. PET-MAD's energies favour large dipoles more than r²SCAN's do, so it probably exaggerates differences between layers. The slab's free faces can set its gap. The melt's height is fixed by an assumed volume for each oxide, which the added thickness mostly repeats.", "note": "This is one small glass. Its step scatters from glass to glass by 0.6 to 1.2 V, depending on the layer, so only the mean of many is a prediction. A state's shares are as the DFT code divides it among the atoms, and another division would give other shares.", "zero_of_the_shifts": "The blank only adds HfO₂ to HfO₂, which should shift nothing, yet its vacuum step lies 0.26 ± 0.05 V from that of the stack with no layer, for an unknown cause. So the zero of these shifts is unsure by about that much, and those from the blank were mostly more negative than the measured ones. This layer's mean shift is negative from the blank and positive from the stack with no layer, so the calculation doesn't show which way it moves a threshold.", "threshold_shift_of_all_cells_V": {"mean": -0.122, "standard_error": 0.081, "cells": 127, "mean_from_the_stack_with_no_layer": 0.147}, "r2SCAN": {"vacuum_step_hafnia_less_silica_eV": -1.921, "slab_gap_eV": 2.483, "highest_filled_state_shares": {"O": 0.91, "Si": 0.04, "Hf": 0.0, "Mo": 0.0, "Lu": 0.05}, "lowest_empty_state_shares": {"O": 0.36, "Si": 0.0, "Hf": 0.02, "Mo": 0.6, "Lu": 0.01}, "threshold_shift_V": 0.351, "largest_force_left_eV_per_angstrom": 0.186, "dopants": {"Lu": {"effective_coordination_number": 5.4, "oxygen_bond_angstrom": 2.216, "share_of_its_oxygens_on_Si": 0.42, "share_of_its_oxygens_on_Hf": 0.26}, "Mo": {"effective_coordination_number": 4.12, "oxygen_bond_angstrom": 1.798, "share_of_its_oxygens_on_Si": 0.06, "share_of_its_oxygens_on_Hf": 0.53}}, "Si_O_Si_bridges": 44, "oxygens_on_one_Si": 8, "O_O_bonds": 0}, "structure_from_the_learned_potentials": {"cell_angstrom": [10.5, 10.5, 30.0], "elements": "O Si Si O O Si Si O O Si O O O O O O Si Si O O O O O Si O O O O O Si O O Si Si Si O O O O O Si O Si O O Si O Si O O O O O O Si Si Si O Si O Si O O O O O Si Si Si O O O O O O O Hf O O Hf Hf O Hf O Hf O O Hf O O O Hf O O Hf O Hf O O Hf O O O O Hf O O O Hf Hf O O O Hf O Hf O Hf O O O Hf O Hf O Hf O O O Hf O O Hf O O Hf O Hf O O O Hf O O O O O O O Mo Lu Lu O Lu O O O Mo O O Lu Mo Mo O O O O O O O", "tags": "01110110100100100000110011110000010110001101001101000110001101001101100012212112121121211212222111121122221221122221211121122112121112212211212211111111111111111111111111", "positions_angstrom": [[3.617, 1.126, 7.621], [0.553, 0.226, 11.728], [8.396, 1.359, 12.196], [8.244, 1.132, 10.584], [2.63, 7.328, 5.794], [8.981, 4.265, 12.697], [3.502, 0.272, 11.109], [6.095, 4.151, 6.031], [8.156, 2.874, 12.656], [1.507, 3.139, 6.417], [9.418, 0.23, 6.248], [1.774, 8.039, 10.229], [2.141, 4.634, 6.178], [0.182, 6.115, 6.24], [5.937, 3.154, 10.529], [10.441, 2.784, 6.084], [6.279, 2.517, 6.221], [1.749, 6.162, 6.57], [7.219, 9.412, 7.099], [8.988, 1.961, 8.171], [3.929, 9.364, 10.363], [0.026, 3.959, 13.1], [2.459, 2.173, 5.52], [8.832, 9.543, 7.2], [8.388, 5.656, 16.838], [5.434, 7.439, 11.425], [8.408, 5.133, 13.991], [10.041, 7.024, 11.23], [9.32, 8.074, 6.804], [2.61, 7.685, 8.89], [4.846, 8.746, 6.561], [6.202, 2.205, 7.82], [6.778, 5.261, 7.021], [5.746, 6.694, 12.812], [9.443, 6.507, 7.176], [0.26, 0.827, 10.219], [7.21, 0.511, 12.973], [1.699, 2.822, 8.012], [9.465, 6.393, 8.807], [7.808, 2.2, 5.769], [5.662, 1.085, 13.301], [4.581, 7.195, 13.829], [3.26, 8.761, 6.337], [0.705, 4.868, 10.275], [5.09, 1.649, 5.505], [9.194, 1.832, 6.546], [3.216, 1.465, 10.054], [0.91, 7.772, 11.576], [9.324, 9.931, 8.699], [8.765, 4.894, 11.196], [3.969, 6.852, 9.203], [2.619, 8.9, 7.815], [6.53, 4.688, 8.521], [0.346, 9.176, 12.109], [5.214, 3.734, 11.912], [3.077, 2.262, 8.648], [6.088, 8.315, 7.467], [6.265, 6.781, 6.977], [9.861, 5.73, 10.266], [2.143, 0.361, 11.993], [3.602, 1.123, 5.99], [5.503, 2.667, 13.14], [8.343, 5.433, 6.677], [1.749, 6.509, 8.178], [3.651, 3.964, 11.727], [4.702, 0.419, 12.182], [5.746, 3.326, 8.898], [9.337, 0.896, 9.397], [4.818, 7.995, 10.108], [5.972, 8.356, 9.1], [3.092, 10.142, 5.487], [4.138, 3.494, 8.748], [6.948, 9.806, 20.892], [0.272, 7.943, 22.489], [0.321, 9.694, 24.444], [2.742, 0.94, 19.592], [1.687, 9.692, 22.969], [1.585, 8.021, 18.712], [1.414, 9.425, 20.854], [6.936, 2.686, 22.988], [5.862, 8.095, 20.3], [5.524, 0.94, 22.499], [4.546, 0.949, 20.539], [2.137, 4.634, 14.307], [9.527, 4.436, 24.08], [0.744, 6.572, 16.125], [8.379, 9.69, 24.509], [10.174, 4.095, 20.491], [6.342, 3.381, 16.52], [8.047, 4.435, 22.701], [8.656, 4.078, 19.003], [6.935, 6.186, 22.987], [3.122, 9.69, 24.504], [8.381, 6.19, 24.509], [1.686, 2.691, 22.967], [4.209, 9.478, 20.924], [3.019, 7.946, 20.263], [0.664, 1.514, 18.344], [3.652, 4.638, 18.721], [6.939, 9.688, 22.983], [1.49, 6.528, 20.816], [4.154, 6.398, 20.907], [5.565, 2.686, 24.46], [5.52, 4.435, 22.501], [1.685, 6.192, 22.969], [2.802, 7.943, 22.685], [6.75, 6.184, 20.729], [8.05, 7.938, 22.696], [9.526, 7.938, 24.079], [5.04, 4.746, 20.4], [4.474, 7.97, 18.928], [5.521, 7.931, 22.501], [8.38, 2.685, 24.513], [9.528, 0.939, 24.078], [5.566, 6.184, 24.46], [9.702, 2.763, 17.808], [0.27, 4.441, 22.488], [0.004, 7.784, 20.285], [9.524, 9.903, 19.716], [9.636, 7.494, 18.375], [0.323, 2.692, 24.445], [0.684, 0.787, 20.228], [6.745, 2.574, 20.898], [4.269, 4.44, 24.082], [5.565, 9.688, 24.45], [8.037, 6.036, 18.911], [9.396, 6.071, 20.495], [2.804, 0.94, 22.683], [5.856, 0.809, 19.042], [4.269, 7.939, 24.082], [4.051, 2.939, 20.458], [4.169, 5.223, 16.052], [7.726, 1.073, 20.111], [2.8, 4.444, 22.685], [0.322, 6.19, 24.446], [8.623, 9.296, 17.893], [0.275, 0.946, 22.487], [4.27, 0.938, 24.08], [9.488, 2.12, 20.388], [1.383, 2.751, 20.829], [8.052, 0.938, 22.693], [2.479, 2.907, 18.864], [3.123, 2.691, 24.496], [3.123, 6.193, 24.501], [1.778, 6.876, 12.655], [9.898, 0.927, 12.646], [1.908, 3.282, 16.683], [5.887, 5.115, 12.486], [0.672, 4.054, 18.793], [1.108, 3.311, 15.108], [6.538, 8.97, 14.777], [1.772, 4.711, 12.036], [1.54, 1.846, 14.411], [6.12, 1.223, 16.941], [7.101, 7.344, 13.418], [8.674, 7.983, 15.314], [7.281, 8.026, 18.813], [4.93, 4.232, 17.252], [9.873, 3.148, 15.874], [6.079, 5.064, 18.56], [2.791, 6.624, 14.67], [1.054, 8.074, 16.946], [7.922, 6.4, 15.281], [5.49, 0.477, 14.805], [8.259, 1.241, 18.059], [7.161, 9.826, 16.606], [2.502, 8.44, 16.035], [10.382, 9.424, 16.762], [4.215, 2.506, 17.512], [6.327, 6.93, 15.805]]}, "structure_after_r2SCAN": {"cell_angstrom": [10.5, 10.5, 30.0], "elements": "O Si Si O O Si Si O O Si O O O O O O Si Si O O O O O Si O O O O O Si O O Si Si Si O O O O O Si O Si O O Si O Si O O O O O O Si Si Si O Si O Si O O O O O Si Si Si O O O O O O O Hf O O Hf Hf O Hf O Hf O O Hf O O O Hf O O Hf O Hf O O Hf O O O O Hf O O O Hf Hf O O O Hf O Hf O Hf O O O Hf O Hf O Hf O O O Hf O O Hf O O Hf O Hf O O O Hf O O O O O O O Mo Lu Lu O Lu O O O Mo O O Lu Mo Mo O O O O O O O", "tags": "01110110100100100000110011110000010110001101001101000110001101001101100012212112121121211212222111121122221221122221211121122112121112212211212211111111111111111111111111", "positions_angstrom": [[3.617, 1.126, 7.621], [0.444, 0.111, 11.664], [8.362, 1.341, 12.16], [8.219, 1.15, 10.548], [2.63, 7.328, 5.794], [9.107, 4.186, 12.503], [3.414, 0.199, 11.051], [6.095, 4.151, 6.031], [8.194, 2.858, 12.668], [1.507, 3.139, 6.417], [9.418, 0.23, 6.248], [1.69, 8.124, 10.126], [2.141, 4.634, 6.178], [0.182, 6.115, 6.24], [5.966, 3.178, 10.527], [10.441, 2.784, 6.084], [6.279, 2.517, 6.221], [1.749, 6.162, 6.57], [7.219, 9.412, 7.099], [8.988, 1.961, 8.171], [3.912, 9.301, 10.337], [0.166, 3.821, 12.755], [2.459, 2.173, 5.52], [8.832, 9.543, 7.2], [8.854, 5.59, 16.474], [5.474, 7.334, 11.356], [8.713, 5.243, 13.708], [10.426, 6.56, 11.282], [9.32, 8.074, 6.804], [2.61, 7.685, 8.89], [4.846, 8.746, 6.561], [6.202, 2.205, 7.82], [6.778, 5.261, 7.021], [5.905, 6.722, 12.762], [9.443, 6.507, 7.176], [0.234, 0.834, 10.208], [7.121, 0.535, 12.861], [1.699, 2.822, 8.012], [9.465, 6.393, 8.807], [7.808, 2.2, 5.769], [5.579, 1.08, 13.187], [4.831, 7.409, 13.809], [3.26, 8.761, 6.337], [0.684, 4.556, 9.946], [5.09, 1.649, 5.505], [9.194, 1.832, 6.546], [3.138, 1.446, 10.059], [0.961, 7.764, 11.508], [9.324, 9.931, 8.699], [8.772, 4.759, 11.003], [3.969, 6.852, 9.203], [2.619, 8.9, 7.815], [6.53, 4.688, 8.521], [0.083, 9.043, 11.913], [5.239, 3.799, 11.882], [3.077, 2.262, 8.648], [6.088, 8.315, 7.467], [6.265, 6.781, 6.977], [9.927, 5.51, 10.102], [2.044, 0.072, 11.903], [3.602, 1.123, 5.99], [5.411, 2.667, 13.068], [8.343, 5.433, 6.677], [1.749, 6.509, 8.178], [3.724, 4.183, 11.59], [4.604, 0.406, 12.109], [5.746, 3.326, 8.898], [9.321, 0.901, 9.38], [4.828, 7.97, 10.091], [5.972, 8.356, 9.1], [3.092, 10.142, 5.487], [4.138, 3.494, 8.748], [7.239, 9.903, 20.4], [0.54, 8.079, 21.982], [0.588, 9.83, 23.937], [2.976, 1.076, 19.08], [1.954, 9.828, 22.462], [1.821, 8.219, 18.246], [1.694, 9.571, 20.37], [7.203, 2.822, 22.48], [6.117, 8.213, 19.786], [5.792, 1.077, 21.992], [4.735, 1.091, 20.081], [2.17, 4.749, 13.953], [9.795, 4.573, 23.572], [0.948, 6.784, 15.627], [8.647, 9.826, 24.002], [10.428, 4.211, 20.003], [6.592, 3.471, 16.03], [8.314, 4.572, 22.194], [8.855, 4.16, 18.631], [7.203, 6.323, 22.48], [3.39, 9.827, 23.996], [8.649, 6.326, 24.002], [1.954, 2.828, 22.459], [4.482, 9.597, 20.43], [3.28, 8.1, 19.735], [0.88, 1.64, 17.848], [3.906, 4.789, 18.23], [7.206, 9.824, 22.476], [1.774, 6.69, 20.314], [4.475, 6.585, 20.358], [5.833, 2.822, 23.953], [5.787, 4.571, 21.994], [1.953, 6.329, 22.462], [3.069, 8.079, 22.178], [7.025, 6.289, 20.254], [8.318, 8.074, 22.189], [9.793, 8.075, 23.572], [5.29, 4.872, 19.898], [4.738, 8.149, 18.384], [5.789, 8.068, 21.993], [8.648, 2.822, 24.006], [9.795, 1.075, 23.571], [5.834, 6.32, 23.953], [9.891, 2.866, 17.365], [0.538, 4.577, 21.981], [0.258, 7.95, 19.78], [9.805, 9.985, 19.192], [9.93, 7.624, 17.856], [0.59, 2.828, 23.938], [0.925, 0.904, 19.703], [7.03, 2.714, 20.408], [4.536, 4.576, 23.574], [5.832, 9.824, 23.943], [8.321, 6.131, 18.485], [9.689, 6.212, 20.006], [3.071, 1.076, 22.176], [6.071, 0.94, 18.638], [4.536, 8.075, 23.574], [4.293, 3.082, 19.998], [4.298, 5.217, 15.558], [7.965, 1.181, 19.628], [3.067, 4.58, 22.178], [0.589, 6.326, 23.939], [8.835, 9.37, 17.33], [0.542, 1.082, 21.98], [4.538, 1.075, 23.573], [9.748, 2.21, 19.871], [1.629, 2.886, 20.327], [8.32, 1.074, 22.186], [2.718, 3.052, 18.362], [3.391, 2.827, 23.989], [3.39, 6.329, 23.994], [2.042, 7.089, 12.524], [9.83, 0.809, 12.632], [2.158, 3.294, 16.233], [5.967, 5.118, 12.58], [0.887, 4.189, 18.29], [1.323, 3.282, 14.674], [6.349, 8.847, 14.711], [1.787, 4.861, 11.721], [1.874, 1.88, 13.925], [6.278, 1.333, 16.556], [7.273, 7.423, 13.29], [8.716, 8.098, 15.345], [7.571, 8.088, 18.359], [5.217, 4.366, 16.762], [10.102, 3.086, 15.415], [6.354, 5.164, 18.093], [2.941, 6.681, 14.458], [1.249, 8.279, 16.497], [8.192, 6.416, 15.05], [5.399, 0.439, 14.668], [8.47, 1.333, 17.572], [7.161, 9.872, 16.355], [2.756, 8.618, 15.67], [10.632, 9.648, 16.25], [4.501, 2.657, 17.102], [6.552, 6.57, 15.647]]}, "run_times": ["melt and quench of 2 cells with the learned potential PET-MAD, 64 runs (170 atoms): 2,502 to 6,261 s each on 4 vCPUs (AMD EPYC, Intel Xeon).", "r²SCAN relaxation, 128 runs (170 atoms): 121 to 1,230 s each on 16 vCPUs (AMD EPYC, Intel Xeon).", "HSE06 single point, 4 runs (170 atoms): 420 to 879 s each on 16 vCPUs (AMD EPYC)."]}